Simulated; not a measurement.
{"formula": "Na4SnO3", "space_group": "Cc", "property": "large polarons", "method": {"name": "r²SCAN, by Fröhlich's model and Feynman's solution of it, from the band masses, the Born charges and the vibrations at Γ", "program": "dft", "known_error": "In our tests on six simple semiconductors and halides, the electrons' coupling lay within 20% of the value that follows from measurements in five (listed by Devreese, arXiv:cond-mat/0004497) and was half of it in CuCl (whose measured phonon we took from memory), and holes, edges of d or f bands and compounds of Pb, Bi or Po weren't tested."}, "notes": ["Spin–orbit coupling is left out. Where an edge is made of the levels of Sn, other than s levels, it can change that carrier's mass severalfold, and the other values change with the mass.", "Masses are in electron masses, at the polar phonons' energy from each band edge, and α is the Fröhlich coupling. The model leaves out short-range forces, which can trap a carrier whatever its α.", "Here k is in the reciprocal vectors of the cell that is given.", "The remaining notes are on the crystal's structure and ground state.", "The gap in r²SCAN is typically 20 to 30% too narrow, by our tests."], "values": {"electron_frohlich_coupling": 4.37, "electron_polaron_binding_meV": 193, "electron_polaron_mass_m_e": null, "hole_frohlich_coupling": 4.5, "hole_polaron_binding_meV": 200, "hole_polaron_mass_m_e": 7.7, "mean_longitudinal_polar_phonon_meV": 41}, "structure": {"cell": {"a": 5.785, "b": 16.627, "c": 5.852, "beta": 110.08}, "sites": [["Na", "4a", 0, 0.0338, 0], ["Na", "4a", 0.017, 0.4565, 0.0328], ["Na", "4a", 0.0184, 0.2467, 0.0049], ["Na", "4a", 0.4681, 0.3591, 0.0601], ["Sn", "4a", 0.0209, 0.3574, 0.5039], ["O", "4a", 0.222, 0.3396, 0.283], ["O", "4a", 0.2541, 0.4343, 0.7408], ["O", "4a", 0.2773, 0.0623, 0.7907]], "relaxed_in": "r²SCAN", "starting_structure": "a calculated one from the Materials Project"}, "ground_state": {"method": "r²SCAN", "program": "dft", "energy_above_hull_meV_per_atom": 0, "magnetic_order": "none"}, "notes_on_the_results": {"notes": ["ε∞ is 3.48 and ε₀ is 7.81, and 1/ε∞ − 1/ε₀, as a mean over directions, is 0.159. The longitudinal polar modes that screen most lie between 18 and 75 meV. One mean stands for them only roughly.", "Electrons, at the zone-boundary point k = (0.5, 0.5, −0.5): the conductivity mass is 1.4, and α uses ⟨√m⟩² = 2.1. Summed over the polar modes, α is 4.37, and with a mean phonon of 41 meV the length √(ħ/2mω) is 6.6 Å. The polaron is bound by 193 meV, and its mass is 9.8. With the band's anisotropy, the coupling adds to the polaron's mass, to first order, as α = 6.41 would in a round band. By direction and band, the masses run from about 0.73 to 200 or more, so one mass stands for them only roughly. The polaron's mass counts as no value, since at so strong a coupling it rises steeply with any error in α, and the carrier may trap itself.", "Holes, at Γ: the conductivity mass is 2.1, and α uses ⟨√m⟩² = 2.2. Summed over the polar modes, α is 4.50, and with a mean phonon of 42 meV the length √(ħ/2mω) is 6.4 Å. The polaron is bound by 200 meV, and its mass is 7.7. With the band's anisotropy, the coupling adds to the polaron's mass, to first order, as α = 5.17 would in a round band. By direction and band, the masses run from about 1.2 to 6.6 or more, so one mass stands for them only roughly.", "Each band within 0.12 eV of an edge is calculated out to 0.4 Å⁻¹ from it, and interpolated smoothly between the calculated directions. The conductivity mass is from the carriers' mean squared speed in those bands, by Boltzmann's weights. Their kT is set to two fifths of the phonons' energy, so that a parabolic band's current would be carried at that energy.", "For the coupling and the range of masses, a band is taken as a parabola in each direction, which understates α and the polaron's mass where it flattens further out. Where it doesn't reach the phonons' energy, the parabola is fitted where it comes nearest to that, and is rough. In the coupling, a split-off band counts by its Boltzmann factor at 300 K, or is left out if it's over 0.04 eV away and flat in some direction. A polaron's mass is the conductivity mass times the factor that Feynman's whole solution gives for the ellipsoid that best fits its band."]}, "run_times": {"this_property": ["r²SCAN DFPT Γ-point phonons, permittivity and Born charges with their ground state (16 atoms, 60 k-points, further k-points of its own for the field's response): 64 s on 16 vCPUs (AMD EPYC).", "r²SCAN single point with band energies, 2 runs (16 atoms, 40 k-points): 15 s (bands at 105 k-points) and 27 s (bands at 189 k-points) on 16 vCPUs (AMD EPYC).", "r²SCAN single point with band energies (16 atoms, 40 k-points, bands at 10 k-points): 14 s on 4 vCPUs (AMD EPYC).", "Together these used 29 vCPU-minutes."]}}